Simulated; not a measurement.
{"property": "core-level binding energies and their shifts (XPS)", "surface": "bare TiN(100)", "species": "Mo(CO)6 (hexacarbonylmolybdenum), adsorbed whole. 1 of its C is bonded to 1 Ti of the surface; 4 of its O are each bonded to 1 Ti of the surface.", "structure_from": "r²SCAN+rVV10 in our DFT code relaxed it, after a search with a learned potential. It's the lowest structure found in which the adsorbate stays whole, and its reactions, which may lead lower, weren't searched for. In that functional it lies at -1.65 eV from the clean slab and the free adsorbate.", "series": ["Core levels after adsorption of the metal carbonyls on bare TiN(100), changing the metal", "Core levels after adsorption of compounds of Mo on bare TiN(100), changing the ligands", "Core levels after adsorption of Mo(CO)6 on the bare (100) faces of cubic nitrides and carbides, changing the compound", "Core levels after adsorption of Mo(CO)6 on the metals, nitrides and oxides that meet in selective deposition, changing the surface"], "slab": "The slab was cut from the bulk crystal, with 4 atomic layers. The lowest 2 are held at the bulk's places. Here its cell has 52 Ti, 52 N, Mo, 6 C and 6 O in all, on 1.16 nm², which makes 0.86 of the added species per nm².", "definition": "A binding energy is the energy that takes one electron out of that atom's core shell, with the other electrons relaxed and the nuclei held, as in the main line of an X-ray photoelectron spectrum (XPS). It counts from the Fermi level. For a shift from a gas, the clean face's work function is added. A shift is this line less the other, so that a positive one is a higher binding energy. Its initial-state part is the change in the depth of the shell's Kohn–Sham level without a hole, and its final-state part is the rest, which is negative where the hole is better screened. Satellites, multiplets and vibrations are left out.", "method": "Plane-wave PAW DFT in VASP 6.6.1, in r²SCAN, RPBE and PBEsol, all on that one structure, with a cutoff of 450 eV, real-space projectors, Gaussian smearing of 0.15 eV, a Γ-centred 3×3 mesh, and the Coulomb kernel cut off across the vacuum. The PAW files are Ti_sv, N_GW, Mo_sv, C and O. Each energy is the difference of two self-consistent total energies, with and without the hole (ΔSCF). The hole is spherical and has no spin, and the rest of the core is frozen. The runs have no spin. The electron goes to the Fermi level. Our own classical correction, for a charge and its mirror image with the calculated dipole, takes out the repulsion of the hole's periodic images. Charges are Bader's, from critic2, and count the hole's own. They're only a rough guide to a shift, since a hole makes its atom's basin swell, and the border between two atoms of one element moves easily. So a species' gain of Bader electrons overstates what the hole draws from the slab, most of all where its atom is bonded to the surface. A bond here is a distance within about 0.4 Å of the sum of two covalent radii.", "scale": "The calculation gives only differences, so each functional is made to match one measured line of each element, which no shift depends on: Mo 3d5/2 at 227.9 eV from the Fermi level in molybdenum (as given by the X-Ray Data Booklet); O 1s at 539.9 eV in H2O gas (as given by Ozaki et al., 2016); C 1s at 290.84 eV in CH4 gas (as given by Wang and Chong, 2025); Ti 2p3/2 at 453.8 eV from the Fermi level in titanium (as given by the X-Ray Data Booklet); N 1s at 405.52 eV in NH3 gas (as given by Jana and Herbert, 2023).", "known_errors": "Our lab check was on faces of metals, clean and with atoms or small molecules. r²SCAN missed 19 measured shifts of the substrate's own top atoms by 0.07 eV on average, or 20% of their mean size (RPBE by 0.06 eV and PBEsol by 0.06 eV), and by 0.1 at most, and had the right sign in 15 of the 15 of 0.2 eV or more. It missed 34 binding energies by 0.20 eV on average, or 0.05% (RPBE by 0.26 eV and PBEsol by 0.27 eV), and by 0.7 at most. In a change of those from one species or surface to another it missed by 0.29 eV, or 23% of the changes' mean size. That met our own marks. It had no case like this one, with such a species on this sort of substrate, so these values' errors may be larger. A transition metal's own line in a compound is less sure: r²SCAN missed 6 measured shifts of Ti, Cr, Fe and Co between gases by 0.45 eV on average, or 18% (HSE06 by 0.30 eV). The scale of Mo and Ti is set in a metallic crystal, and carries over to other materials less well. On such scales r²SCAN's binding energies of gases were off from measurements by -0.1 to +0.1 eV for Sn, -1.2 to -0.3 eV for Ti, -1.1 to -0.3 eV for Cr, +0.3 to +0.4 eV for Fe and +0.2 to +0.9 eV for Co (at most 0.3%), and no other element was tested. A distance between such a line and another element's has that error too, and shifts between like compounds should be surer. On the molecules by which we chose the PAW files, r²SCAN's shifts differed on average from those of all-electron PySCF, whose whole core relaxes, by 0.17 eV for Mo (3%; 4 molecules; 0.04 eV in the final-state part alone), 0.03 eV for O (2%; 8 molecules; 0.05 eV in the final-state part alone), 0.05 eV for C (1%; 10 molecules; 0.03 eV in the final-state part alone), 0.09 eV for Ti (3%; 3 molecules; 0.10 eV in the final-state part alone) and 0.04 eV for N (1%; 8 molecules; 0.02 eV in the final-state part alone). In tests on Al, Cu or Ru, a line moved by 0.02 eV on average and 0.07 at most with the holes twice as far apart, at the same coverage (6 holes, in PBEsol); by 0.01 eV on average and 0.02 at most with a finer k-mesh (6 holes, in PBEsol); by 0.04 eV on average and 0.14 at most with a cutoff of 600 eV and exact projectors (6 holes, in r²SCAN). At the top of a tall species the holes' distance moved one by 0.11 eV. No thicker slab of a metal was tested. No shift of a surface species from a free molecule was checked against measurements, and such a one also has the error of the face's vacuum level. The lines are for this coverage, and include the field of the species in the other cells. In three PBEsol tests outside metals, a quarter of the coverage moved a line by 0.14 to 0.37 eV, or 14 to 27% of the species' change to the vacuum level. A line also depends on its structure: bonds 0.02 Å shorter moved one molecule's Hf 4f by 0.22 eV.", "substrate": {"about": "Its own lines are of a hole in a supercell of 128 atoms of the bulk crystal, at the slab's calculated lattice. The scales' crystals have lattices of their own, so even a pure metal's line can differ a little from the one that sets its scale.", "binding_energy_eV": {"Ti 2p3/2": {"r²SCAN": 454.73, "RPBE": 454.75, "PBEsol": 454.76}, "N 1s": {"r²SCAN": 397.22, "RPBE": 397.22, "PBEsol": 397.43}}, "clean_face's_work_function_eV": {"r²SCAN": 2.71, "RPBE": 2.63, "PBEsol": 2.91}, "work_function_with_the_species_in_r²SCAN_eV": 3.83}, "lines": [{"line": "Mo 3d5/2", "atom": "Mo1", "which_is": "Mo in Mo(CO)6, bonded to 6 C", "atoms_like_it_with_itself": 1, "bond_lengths_ang": {"C": [1.97, 2.01, 2.01, 2.04, 2.1, 2.24]}, "height_over_the_clean_face's_outermost_heavy_atom_ang": 3.5, "binding_energy_eV": {"r²SCAN": 228.78, "RPBE": 228.69, "PBEsol": 228.61}, "shifts": [{"from": "free Mo(CO)6's Mo bonded to 6 C", "eV": {"r²SCAN": -3.36, "RPBE": -3.39, "PBEsol": -3.28}, "initial-state_part_in_r²SCAN_eV": -1.25, "final-state_part_in_r²SCAN_eV": -2.11}], "in_r²SCAN": {"bader_charge_without_and_with_the_hole_e": [1.38, 1.05], "species'_gain_of_bader_electrons_with_the_hole": 0.81, "correction_for_the_hole's_images_already_included_eV": -0.02}}, {"line": "O 1s", "atom": "O2", "which_is": "O in Mo(CO)6, bonded to C, and to Ti of the surface", "atoms_like_it_with_itself": 1, "bond_lengths_ang": {"C": [1.23], "surface Ti": [2.11]}, "height_over_the_clean_face's_outermost_heavy_atom_ang": 2.0, "binding_energy_eV": {"r²SCAN": 531.8, "RPBE": 531.7, "PBEsol": 531.84}, "shifts": [{"from": "free Mo(CO)6's O bonded to C", "eV": {"r²SCAN": -5.27, "RPBE": -5.24, "PBEsol": -5.05}, "initial-state_part_in_r²SCAN_eV": -2.63, "final-state_part_in_r²SCAN_eV": -2.64}], "in_r²SCAN": {"bader_charge_without_and_with_the_hole_e": [-1.24, -0.79], "species'_gain_of_bader_electrons_with_the_hole": 0.87, "correction_for_the_hole's_images_already_included_eV": 0.0}}, {"line": "O 1s", "atom": "O3", "which_is": "O in Mo(CO)6, bonded to C, and to Ti of the surface", "atoms_like_it_with_itself": 3, "bond_lengths_ang": {"C": [1.17], "surface Ti": [2.46]}, "height_over_the_clean_face's_outermost_heavy_atom_ang": 2.4, "binding_energy_eV": {"r²SCAN": 533.41, "RPBE": 533.23, "PBEsol": 533.35}, "shifts": [{"from": "free Mo(CO)6's O bonded to C", "eV": {"r²SCAN": -3.67, "RPBE": -3.71, "PBEsol": -3.54}, "initial-state_part_in_r²SCAN_eV": -1.22, "final-state_part_in_r²SCAN_eV": -2.45}], "in_r²SCAN": {"bader_charge_without_and_with_the_hole_e": [-1.23, -0.79], "species'_gain_of_bader_electrons_with_the_hole": 0.82, "range_of_the_like_atoms'_initial-state_shifts_from_this_one_eV": [-0.15, 0.0], "correction_for_the_hole's_images_already_included_eV": 0.0}}, {"line": "C 1s", "atom": "C4", "which_is": "C in Mo(CO)6, bonded to O and Mo, and to Ti of the surface", "atoms_like_it_with_itself": 1, "bond_lengths_ang": {"O": [1.23], "Mo": [2.24], "surface Ti": [2.12]}, "height_over_the_clean_face's_outermost_heavy_atom_ang": 1.8, "binding_energy_eV": {"r²SCAN": 284.58, "RPBE": 284.55, "PBEsol": 284.79}, "shifts": [{"from": "free Mo(CO)6's C bonded to O and Mo", "eV": {"r²SCAN": -6.12, "RPBE": -5.88, "PBEsol": -5.71}, "initial-state_part_in_r²SCAN_eV": -2.27, "final-state_part_in_r²SCAN_eV": -3.85}], "in_r²SCAN": {"bader_charge_without_and_with_the_hole_e": [0.41, -0.29], "species'_gain_of_bader_electrons_with_the_hole": 1.09, "correction_for_the_hole's_images_already_included_eV": 0.0}}, {"line": "O 1s", "atom": "O5", "which_is": "O in Mo(CO)6, bonded to C", "atoms_like_it_with_itself": 1, "bond_lengths_ang": {"C": [1.14]}, "height_over_the_clean_face's_outermost_heavy_atom_ang": 6.2, "doubt": "The hole draws much of an electron from the slab, although it lies over 4 Å above the surface. That state may be weak in a spectrum, whose main line would then lie higher.", "binding_energy_eV": {"r²SCAN": 533.24, "RPBE": 533.12, "PBEsol": 533.21}, "shifts": [{"from": "free Mo(CO)6's O bonded to C", "eV": {"r²SCAN": -3.84, "RPBE": -3.82, "PBEsol": -3.68}, "initial-state_part_in_r²SCAN_eV": -1.43, "final-state_part_in_r²SCAN_eV": -2.41}], "in_r²SCAN": {"bader_charge_without_and_with_the_hole_e": [-1.15, -0.74], "species'_gain_of_bader_electrons_with_the_hole": 0.95, "correction_for_the_hole's_images_already_included_eV": -0.03}}, {"line": "O 1s", "atom": "O6", "which_is": "O in Mo(CO)6, bonded to C", "atoms_like_it_with_itself": 1, "bond_lengths_ang": {"C": [1.14]}, "height_over_the_clean_face's_outermost_heavy_atom_ang": 5.3, "doubt": "The hole draws much of an electron from the slab, although it lies over 4 Å above the surface. That state may be weak in a spectrum, whose main line would then lie higher.", "binding_energy_eV": {"r²SCAN": 533.68, "RPBE": 533.51, "PBEsol": 533.59}, "shifts": [{"from": "free Mo(CO)6's O bonded to C", "eV": {"r²SCAN": -3.4, "RPBE": -3.43, "PBEsol": -3.3}, "initial-state_part_in_r²SCAN_eV": -1.04, "final-state_part_in_r²SCAN_eV": -2.36}], "in_r²SCAN": {"bader_charge_without_and_with_the_hole_e": [-1.13, -0.74], "species'_gain_of_bader_electrons_with_the_hole": 0.96, "correction_for_the_hole's_images_already_included_eV": -0.01}}, {"line": "C 1s", "atom": "C7", "which_is": "C in Mo(CO)6, bonded to O and Mo", "atoms_like_it_with_itself": 5, "bond_lengths_ang": {"O": [1.14], "Mo": [2.1]}, "height_over_the_clean_face's_outermost_heavy_atom_ang": 4.6, "doubt": "The hole draws much of an electron from the slab, although it lies over 4 Å above the surface. That state may be weak in a spectrum, whose main line would then lie higher.", "binding_energy_eV": {"r²SCAN": 286.56, "RPBE": 286.32, "PBEsol": 286.55}, "shifts": [{"from": "free Mo(CO)6's C bonded to O and Mo", "eV": {"r²SCAN": -4.13, "RPBE": -4.11, "PBEsol": -3.95}, "initial-state_part_in_r²SCAN_eV": -1.16, "final-state_part_in_r²SCAN_eV": -2.97}], "in_r²SCAN": {"bader_charge_without_and_with_the_hole_e": [0.94, 0.28], "species'_gain_of_bader_electrons_with_the_hole": 1.03, "range_of_the_like_atoms'_initial-state_shifts_from_this_one_eV": [-0.21, 0.04], "correction_for_the_hole's_images_already_included_eV": 0.0}}, {"line": "Ti 2p3/2", "atom": "Ti8", "which_is": "surface Ti bonded to 5 N, and to O of the species", "atoms_like_it_with_itself": 4, "bond_lengths_ang": {"N": [2.04, 2.09, 2.11, 2.11, 2.12], "species O": [2.45]}, "height_over_the_clean_face's_outermost_heavy_atom_ang": -0.1, "binding_energy_eV": {"r²SCAN": 454.93, "RPBE": 454.92, "PBEsol": 454.92}, "shifts": [{"from": "the substrate's own line", "eV": {"r²SCAN": 0.21, "RPBE": 0.16, "PBEsol": 0.16}, "initial-state_part_in_r²SCAN_eV": 0.3, "final-state_part_in_r²SCAN_eV": -0.09}], "in_r²SCAN": {"bader_charge_without_and_with_the_hole_e": [1.88, 1.5], "range_of_the_like_atoms'_initial-state_shifts_from_this_one_eV": [-0.06, 0.02], "correction_for_the_hole's_images_already_included_eV": 0.0}}, {"line": "Ti 2p3/2", "atom": "Ti9", "which_is": "surface Ti bonded to 5 N, and to C of the species", "atoms_like_it_with_itself": 1, "bond_lengths_ang": {"N": [2.15, 2.15, 2.17, 2.17, 2.21], "species C": [2.12]}, "height_over_the_clean_face's_outermost_heavy_atom_ang": 0.1, "binding_energy_eV": {"r²SCAN": 454.69, "RPBE": 454.69, "PBEsol": 454.68}, "shifts": [{"from": "the substrate's own line", "eV": {"r²SCAN": -0.04, "RPBE": -0.07, "PBEsol": -0.07}, "initial-state_part_in_r²SCAN_eV": -0.06, "final-state_part_in_r²SCAN_eV": 0.02}], "in_r²SCAN": {"bader_charge_without_and_with_the_hole_e": [1.81, 1.44], "correction_for_the_hole's_images_already_included_eV": 0.0}}], "agreement_of_the_functionals": {"shifts_whose_sign_they_agree_on": 8, "shifts_whose_sign_they_disagree_on": 0, "other_shifts_within_0.1_eV_of_zero_in_one_or_more": 1, "their_mean_span": "0.16 eV, or 5% of the shifts' mean size"}, "clean_face's_top_atoms'_binding_energies_in_r²SCAN_eV": ["Ti bonded to 5 N, 0.2 Å deep: 454.80", "Ti bonded to 6 N, 2.2 Å deep: 454.55"], "structure": {"about": "In Å, with z along the outward normal. The atoms with lines are numbered, and the rest of the species and the slab's nearest atoms follow.", "cell_ang": [[10.77, 0.0, 0.0], [0.0, 10.77, 0.0], [0.0, 0.0, 23.0]], "atoms": ["Mo1 0.00 0.00 0.00", "O2 -2.29 1.51 -1.51", "O3 -1.78 -2.34 -1.13", "C4 -1.27 0.83 -1.65", "O5 1.38 -0.91 2.72", "O6 -2.24 1.51 1.77", "C7 -1.45 0.98 1.16", "Ti8 1.48 2.64 -3.59", "Ti9 -0.25 0.16 -3.39", "C 0.98 1.67 -0.54", "O 1.48 2.54 -1.14", "C 0.88 -0.58 1.74", "C 1.45 -0.97 -0.91", "O 2.36 -1.58 -1.34", "C -1.17 -1.55 -0.53", "N 1.45 2.61 -5.63", "N 3.53 3.04 -3.51", "Ti -2.73 1.82 -3.55", "N -0.60 2.27 -3.59", "N 1.04 4.70 -3.51", "N 1.88 0.56 -3.53", "N -2.34 -0.34 -3.60", "N 0.20 -1.96 -3.53", "N -0.21 0.13 -5.60", "Ti 2.28 -1.53 -3.60", "Ti -1.87 -2.38 -3.59", "Ti 3.52 3.03 -5.66", "Ti 1.04 4.68 -5.66", "Ti 1.83 0.54 -5.64", "Ti -0.61 2.17 -5.64", "Ti 3.11 5.11 -3.65", "Ti 3.94 0.96 -3.65", "Ti -1.03 4.28 -3.66", "N 2.70 7.16 -3.53", "N 4.35 -1.11 -3.53", "Ti -2.25 -0.28 -5.64", "Ti 0.20 -1.91 -5.63", "N -4.77 1.37 -3.51", "N -1.45 -4.43 -3.52"]}, "run_times": ["the ground state of a slab in VASP, in PBEsol and then RPBE and then r²SCAN (117 atoms): 2,326 s on 16 vCPUs (AMD EPYC).", "a core hole of a slab in VASP, in PBEsol and then RPBE and then r²SCAN, 9 runs (117 atoms): 2,988 to 4,715 s each on 16 vCPUs (AMD EPYC, Intel Xeon)."]}